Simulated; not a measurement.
{"film": "amorphous SiO₂ of low density", "gas": "NO", "method": "Plane-wave PAW DFT in VASP 6.6.1, at Γ, in fixed periodic cells with one neutral molecule or atom of the gas. The learned potential PET-MAD-S 1.6, with D3, proposed the sites and paths, and chose the optimiser's steps. It knows no spin, so it was shown N₂ in place of NO. The search can therefore miss places where NO takes an electron from the film or reacts with it. Any structure here was then relaxed on r²SCAN+rVV10's own forces, with a cutoff of 400 eV and VASP's standard PAW datasets for most non-metals. Those settings also gave the vibrations, and leave multiple bonds such as N₂'s about 1% too long. Energies are single points at those structures, with more accurate datasets and a cutoff of 600 eV, in r²SCAN+rVV10, rev-vdW-DF2, PBE0-D3(BJ) and r²SCAN. The last lacks long-range dispersion, and any of them may prefer another site or path than the first's. NO is held in its doublet, and DFT tried it both ways round at each proposed place. Energies have no zero-point or thermal term, unless they say so.", "cells": "The film is modelled by 5 periodic cells, with no surface, which were chosen from 12 for a low energy and a wide gap. Each was built from chosen groups, with no dangling bond, by Wooten, Winer and Weaire's bond switching on our own rough springs, at a chosen 1.8 g/cm³, so its chemistry is assumed, and a deposited film has more defects. The learned potential PET-MAD-S 1.6 then relaxed each, with or without a brief anneal, and kept whichever of 60 or more local disturbances lowered it, and r²SCAN+rVV10 relaxed it to zero stress. This case tried 5 of them, with their atoms relaxed again in VASP.", "check_against_measurements": "This case has no verdict of its own. r²SCAN+rVV10's medians, with zero-point energy, were compared with measurements by marks that were set beforehand. Plain, melt-quenched amorphous SiO₂ passes, against silica glass. For He, Ne, H₂, O₂, Ar and N₂ the barriers to diffusion are off by 0.11 eV (14%) on average, and the permeabilities, at 200 to 1,000 °C, by a factor of 5. With Kr too, the permeabilities' activation energies are off by 0.16 eV (19%). Ar's barriers are too high, and O₂'s and N₂'s too low. SiO₂ of ordinary density that was built by bond switching is too open: its permeabilities are about 30 times too high, and their activation energies just miss their mark of 25%. A looser set of four barriers to diffusion, whose real films may differ from these cells, is off by 44%, and misses its mark of 35%. He's in amorphous ZrSiO₄ is within 1%, and water's is too low by under 10% in SiO₂ and by about a quarter in porous SiCOH, but H₂'s in hydrogenated carbon is six times too high. Against membranes that probably have pores or defects, with no mark, the activation energies of He and H₂ in SiC:H are six to eight times too high, and in the most methylated SiCOH, He's is about 20% too high and CO₂'s a third of the measured one. So a deposited film may pass a gas far more easily than these cells do.", "known_errors": "These are of the barrier to permeation in r²SCAN+rVV10, with percentages of the values' mean size. A case's cells scatter by 0.42 eV (37%) on average, as a standard deviation, so a median of five is itself rough. In cells of 22 films, nearly all of light elements, eight k-points or single points in a second code (our DFT code) each moved it by under 0.01 eV (under 1%) on average. Relaxing at the final settings moved it by 0.02 eV (1%), mostly through one cell that fell by a fifth. In the learned potential, eight copies of the cell with one molecule lowered it by 0.04 eV (3%) on average, and by up to 0.12 eV, in the 20 that converged. A harder search from another seed gave the same value, to 0.03 eV, in 24 of 28 cells, a lower one in two, a higher one in one, and no path in one. ", "film_alone": {"atoms_in_a_cell": {"Si": 36, "O": 72}, "density_g_per_cm3": 1.95, "median_gap_at_Γ_eV": {"r²SCAN+rVV10": 6.31, "rev-vdW-DF2": 5.48, "PBE0-D3(BJ)": 8.24, "r²SCAN": 6.42}}, "definitions": "A cell's path is the lowest that was found on which the gas can go on without end, in any one direction, through the periodic film. A window is a narrow place between two voids, and a top is a maximum of the energy along a path. The barrier to permeation is the highest top's energy minus the free gas's, and is negative where the whole path lies below that. The barrier to diffusion is that top's energy minus the cell's lowest site's, for a gas that has come to equilibrium among the sites. The gas has to stay whole, with no new covalent bond, though it may bind to a metal's ion, and H₂O, NH₃, HF and H₂ to any cation. Nothing here includes pinholes, cracks, grain boundaries, pores wider than a cell or transport after a reaction, any of which can carry far more in a real film. The potential searched the windows, dropping any hop in which the gas reacts, and it alone shows that a path joins up. DFT converged those of its tops that could be the highest, and their rivals, and then relaxed to both sides of the highest. A ring is a loop of the film's bonds at that top. The gas is followed in straight lines from the top to the minima on both sides, and may cross the smallest ring well before or after the top, which counts only if that ring is still whole. A larger ring is also named if one was found around the gas at the top. A top's lowest vibration is taken for the one along the path, and is left out. The gas's vibrations are harmonic, with the film held. One whose force constant is negative or under 0.05 eV/Å² is listed as soft, and is raised to that wherever it's used. The film's strain energy is that of its atoms as they stand, with the gas taken away, minus the relaxed film's. Two of the film's atoms count as bonded up to 0.33 Å beyond their covalent radii's sum, but not a metal to a metal, Si or Ge, nor two cations that only share an edge. A bond is listed as broken or made only if their distance also changes by more than 0.5 Å.", "cells_with_a_value": 5, "doubts": ["Some of these results are doubtful; see the notes after them."], "median_barrier_to_permeation_eV": {"r²SCAN+rVV10": -0.18, "rev-vdW-DF2": -0.14, "PBE0-D3(BJ)": -0.15, "r²SCAN": -0.03}, "methods_with_dispersion_agree_on_that": {"on_the_sign": true, "spread_eV": 0.04, "as_a_percent_of_r²SCAN+rVV10's": 22}, "median_barrier_to_diffusion_eV": {"r²SCAN+rVV10": 0.14, "rev-vdW-DF2": 0.15, "PBE0-D3(BJ)": 0.12, "r²SCAN": 0.1}, "r²SCAN+rVV10's_medians_with_the_gas's_zero-point_energy_eV": {"permeation": -0.17, "diffusion": 0.15}, "rough_permeability": {"about": "By transition-state theory at each cell's highest top alone: (kT/h) × (q_top/q_gas) × exp(−E/kT) × L²/(3V) ÷ RT. E is the barrier to permeation with no zero-point energy, L the path's repeat and V the cell's volume. q_top is the partition function of the gas's vibrations there, less the lowest, and q_gas the free ideal gas's in a unit volume, both from the bottoms of their wells. Every method takes r²SCAN+rVV10's vibrations. For a dilute gas, the flux through a film is this times the difference in pressure, divided by the thickness. It leaves out other paths and tops, tunnelling, the film's own motion and any change in the film on heating. It's therefore uncertain by a power of ten at best, and by many where the barrier is high, the film is cold or the cells differ.", "median_log10_of_mol_per_m_s_Pa": {"25 °C": {"r²SCAN+rVV10": -11.2, "rev-vdW-DF2": -12.2, "PBE0-D3(BJ)": -12.1, "r²SCAN": -14.0}, "200 °C": {"r²SCAN+rVV10": -12.1, "rev-vdW-DF2": -12.7, "PBE0-D3(BJ)": -12.7, "r²SCAN": -13.9}, "400 °C": {"r²SCAN+rVV10": -12.5, "rev-vdW-DF2": -13.0, "PBE0-D3(BJ)": -12.9, "r²SCAN": -13.8}, "900 °C": {"r²SCAN+rVV10": -12.8, "rev-vdW-DF2": -13.0, "PBE0-D3(BJ)": -13.0, "r²SCAN": -13.5}}, "r²SCAN+rVV10's_in_each_cell": {"25 °C": [-10.7, -10.5, -12.4, -20.7, -11.2], "200 °C": [-11.6, -11.4, -13.0, -18.7, -12.1], "400 °C": [-12.0, -11.8, -13.2, -17.7, -12.5], "900 °C": [-12.2, -12.1, -13.3, -16.4, -12.8]}}, "by_cell": {"cell 1": {"search": "The potential tried 69 windows and relaxed 44 hops among 72 sites, in 19,649 force calls. The path repeats after 12.0 Å. DFT was run at 4 of its 4 tops, and at 12 of rival paths.", "highest_top": {"energy_above_the_free_gas_eV": {"r²SCAN+rVV10": -0.18, "rev-vdW-DF2": -0.16, "PBE0-D3(BJ)": -0.18, "r²SCAN": -0.06}, "r²SCAN+rVV10": {"it_is": "the highest of a few structures that were relaxed across the path, as no saddle converged near the proposed one", "zero-point_energy_above_the_free_gas's_eV": 0.01, "gas's_wavenumbers_per_cm": ["soft", 40, 50, 70, 1990], "gas's_bonds_Å": [1.166], "nearest_contacts_Å": "O···O 3.07, O···O 3.16, O···O 3.30, O···O 3.30, O···Si 3.45, O···Si 3.56", "gas's_Bader_charge": 0.0, "gas's_share_of_its_free_spin": 0.99, "from_its_centre_to_the_untouched_film's_nearest_atom_Å": 3.44, "film's_largest_move_Å": "O 0.04", "film's_strain_energy_eV": 0.0, "film's_bonds_changed": "none", "gas's_atoms_from_its_centre_Å": "N 0.03 0.05 -0.62; O -0.03 -0.05 0.54", "film's_atoms_within_4_Å_of_that_centre": "O -2.17 -1.32 2.33; O -0.57 -3.25 1.14; O -2.69 1.33 1.92; O 1.05 0.68 3.42; Si -1.19 -2.64 2.50; O 2.82 1.90 1.83; Si -2.60 0.11 2.99"}}, "barrier_to_diffusion_eV": {"r²SCAN+rVV10": 0.16, "rev-vdW-DF2": 0.15, "PBE0-D3(BJ)": 0.12, "r²SCAN": 0.09}}, "cell 2": {"search": "The potential tried 71 windows and relaxed 18 hops among 79 sites, in 13,354 force calls. The path repeats after 12.5 Å. DFT was run at 8 of its 10 tops, and at 1 of rival paths.", "highest_top": {"energy_above_the_free_gas_eV": {"r²SCAN+rVV10": -0.2, "rev-vdW-DF2": -0.18, "PBE0-D3(BJ)": -0.19, "r²SCAN": -0.07}, "r²SCAN+rVV10": {"it_is": "the highest of a few structures that were relaxed across the path, as no saddle converged near the proposed one", "zero-point_energy_above_the_free_gas's_eV": 0.01, "gas's_wavenumbers_per_cm": ["soft", 40, 50, 80, 1990], "gas's_bonds_Å": [1.165], "nearest_contacts_Å": "N···O 3.22, N···O 3.31, O···O 3.36, O···O 3.42, N···O 3.50, N···Si 3.53", "gas's_Bader_charge": 0.0, "gas's_share_of_its_free_spin": 0.99, "from_its_centre_to_the_untouched_film's_nearest_atom_Å": 3.23, "film's_largest_move_Å": "O 0.01", "film's_strain_energy_eV": 0.0, "film's_bonds_changed": "none", "gas's_atoms_from_its_centre_Å": "N 0.25 0.51 -0.25; O -0.22 -0.44 0.22", "film's_atoms_within_4_Å_of_that_centre": "O -2.66 1.85 0.04; O -2.17 1.28 -2.37; O -1.02 -0.50 3.49; Si -2.41 2.52 -1.39; O 0.27 -2.73 2.72; O -1.15 3.53 -1.32; O -2.76 1.20 2.54"}}, "barrier_to_diffusion_eV": {"r²SCAN+rVV10": 0.09, "rev-vdW-DF2": 0.08, "PBE0-D3(BJ)": 0.07, "r²SCAN": 0.06}, "the_step_across_that_top_in_r²SCAN+rVV10": {"gas's_move_Å": 0.8, "film's_largest_move_Å": 0.0, "top_above_the_minima_on_its_two_sides,_at_the_relaxations'_settings_eV": [0.05, 0.05]}}, "cell 3": {"search": "The potential tried 71 windows and relaxed 15 hops among 60 sites, in 11,366 force calls. The path repeats after 12.1 Å. DFT was run at 2 of its 5 tops, and at 0 of rival paths.", "highest_top": {"energy_above_the_free_gas_eV": {"r²SCAN+rVV10": -0.14, "rev-vdW-DF2": -0.06, "PBE0-D3(BJ)": -0.07, "r²SCAN": 0.06}, "r²SCAN+rVV10": {"it_is": "a converged saddle", "zero-point_energy_above_the_free_gas's_eV": 0.02, "gas's_wavenumbers_per_cm": ["soft", 60, 110, 180, 1990], "gas's_bonds_Å": [1.164], "nearest_contacts_Å": "O···O 2.72, O···O 2.76, O···O 3.18, N···O 3.20, O···O 3.29, O···O 3.40", "gas's_Bader_charge": -0.01, "gas's_share_of_its_free_spin": 0.99, "from_its_centre_to_the_untouched_film's_nearest_atom_Å": 2.59, "film's_largest_move_Å": "O 0.14", "film's_strain_energy_eV": 0.03, "film's_bonds_changed": "none", "gas's_atoms_from_its_centre_Å": "N -0.37 -0.09 -0.49; O 0.33 0.08 0.43", "film's_atoms_within_4_Å_of_that_centre": "O 0.70 2.48 -0.78; O -0.37 -2.55 0.93; O -1.00 2.88 1.14; O -2.31 0.93 2.20; O -2.85 -1.69 0.74; Si -1.77 -2.35 1.72; O 2.73 1.17 -1.71; Si -0.31 3.54 -0.13; Si 0.63 -3.54 0.13; O -1.55 -1.40 3.02; Si 2.23 2.66 -1.27; O 2.18 -3.10 0.26; O -2.53 2.03 -2.17; O -3.86 0.20 -0.72; Si -2.20 2.54 2.12; O 0.22 -3.71 -1.45"}}, "barrier_to_diffusion_eV": {"r²SCAN+rVV10": 0.14, "rev-vdW-DF2": 0.19, "PBE0-D3(BJ)": 0.18, "r²SCAN": 0.17}, "the_step_across_that_top_in_r²SCAN+rVV10": {"gas's_move_Å": 3.3, "film's_largest_move_Å": 0.0, "smallest_ring_found_that_the_gas_passes_through": "Si₉O₉", "top_above_the_minima_on_its_two_sides,_at_the_relaxations'_settings_eV": [0.13, 0.13]}}, "cell 4": {"search": "The potential tried 70 windows and relaxed 31 hops among 63 sites, in 23,092 force calls. The path repeats after 12.5 Å. DFT was run at 2 of its 5 tops, and at 1 of rival paths.", "highest_top": {"energy_above_the_free_gas_eV": {"r²SCAN+rVV10": 0.27, "rev-vdW-DF2": 0.41, "PBE0-D3(BJ)": 0.4, "r²SCAN": 0.5}, "r²SCAN+rVV10": {"it_is": "a converged saddle", "zero-point_energy_above_the_free_gas's_eV": 0.04, "gas's_wavenumbers_per_cm": [140, 160, 200, 230, 1970], "gas's_bonds_Å": [1.167], "nearest_contacts_Å": "N···O 2.58, N···O 2.65, N···O 2.76, O···O 2.76, O···O 2.86, N···O 2.93", "gas's_Bader_charge": -0.02, "gas's_share_of_its_free_spin": 0.97, "from_its_centre_to_the_untouched_film's_nearest_atom_Å": 2.39, "film's_largest_move_Å": "O 0.33", "film's_strain_energy_eV": 0.18, "film's_bonds_changed": "none", "gas's_atoms_from_its_centre_Å": "N -0.44 0.16 -0.41; O 0.39 -0.14 0.36", "film's_atoms_within_4_Å_of_that_centre": "O 0.22 -2.08 -1.51; O 0.14 2.62 0.38; O -1.53 -2.09 0.76; Si 1.40 2.52 -0.65; Si -0.98 -2.77 -0.62; O 0.54 1.41 2.64; O 2.56 1.70 0.14; O 1.19 1.89 -2.12; O -1.17 -0.69 2.91; Si 0.46 2.89 1.96; Si -1.97 -1.96 2.32; Si -0.46 0.57 3.61; Si 0.76 -2.28 -3.02; O 1.08 -0.84 -3.68"}}, "barrier_to_diffusion_eV": {"r²SCAN+rVV10": 0.58, "rev-vdW-DF2": 0.65, "PBE0-D3(BJ)": 0.65, "r²SCAN": 0.63}, "the_step_across_that_top_in_r²SCAN+rVV10": {"gas's_move_Å": 4.3, "film's_largest_move_Å": 0.3, "smallest_ring_found_that_the_gas_passes_through": "Si₈O₈", "top_above_the_minima_on_its_two_sides,_at_the_relaxations'_settings_eV": [0.3, 0.56]}}, "cell 5": {"search": "The potential tried 71 windows and relaxed 39 hops among 66 sites, in 19,348 force calls. The path repeats after 12.3 Å. DFT was run at 6 of its 6 tops, and at 8 of rival paths. It found a dip beside the highest, and so searched on beyond that.", "highest_top": {"energy_above_the_free_gas_eV": {"r²SCAN+rVV10": -0.2, "rev-vdW-DF2": -0.14, "PBE0-D3(BJ)": -0.15, "r²SCAN": -0.03}, "r²SCAN+rVV10": {"it_is": "the highest of a few structures that were relaxed across the path, as no saddle converged near the proposed one", "zero-point_energy_above_the_free_gas's_eV": 0.02, "gas's_wavenumbers_per_cm": ["soft", 50, 90, 170, 2000], "gas's_bonds_Å": [1.164], "nearest_contacts_Å": "N···O 2.95, N···O 2.96, N···O 2.97, N···O 3.11, O···O 3.20, N···O 3.25", "gas's_Bader_charge": -0.01, "gas's_share_of_its_free_spin": 0.99, "from_its_centre_to_the_untouched_film's_nearest_atom_Å": 2.93, "film's_largest_move_Å": "O 0.11", "film's_strain_energy_eV": 0.01, "film's_bonds_changed": "none", "gas's_atoms_from_its_centre_Å": "N -0.50 0.36 0.05; O 0.44 -0.32 -0.05", "film's_atoms_within_4_Å_of_that_centre": "O -1.66 -1.54 1.98; O 0.69 2.32 -1.83; O 1.01 2.82 0.74; O -1.07 0.61 -2.99; O -0.79 -3.26 0.07; Si 0.53 3.44 -0.70; Si -2.05 -2.76 0.98; O -3.17 -0.34 -1.67; Si -0.03 1.86 -3.21; Si -2.69 0.68 -2.81; O -3.27 -2.26 0.08"}}, "barrier_to_diffusion_eV": {"r²SCAN+rVV10": 0.11, "rev-vdW-DF2": 0.13, "PBE0-D3(BJ)": 0.12, "r²SCAN": 0.1}}}, "notes_on_the_results": {"doubts": ["The relaxations from the two sides of cell 1's highest top ended in about the same place, so DFT hasn't shown what it joins.", "The relaxations from the two sides of cell 5's highest top ended in about the same place, so DFT hasn't shown what it joins."]}, "run_times": ["r²SCAN+rVV10 relaxation and vibrations of the free gas, in VASP (2 atoms): 623 s on 16 vCPUs (Intel Xeon).", "single points in r²SCAN+rVV10, then rev-vdW-DF2, then r²SCAN, then PBE0-D3(BJ), in VASP, 16 runs (2 to 110 atoms): 379 to 5,207 s each on 16 vCPUs (AMD EPYC, Intel Xeon).", "r²SCAN+rVV10 relaxation of the film alone, in VASP, 5 runs (108 atoms): 182 to 556 s each on 16 vCPUs (AMD EPYC, Intel Xeon).", "the search for sites and paths with the learned potential PET-MAD-S 1.6, 5 runs (110 atoms): 1,625 to 6,025 s each on 16 vCPUs (AMD EPYC).", "r²SCAN+rVV10 relaxation of the gas at a site, in VASP, 40 runs (110 atoms): 383 to 3,748 s each on 16 vCPUs (AMD EPYC, Intel Xeon).", "r²SCAN+rVV10 search for the saddle at a top, in VASP, 89 runs (110 atoms): 905 to 19,427 s each on 16 vCPUs (AMD EPYC, Intel Xeon).", "r²SCAN+rVV10 relaxations from both sides of the highest top, in VASP, 6 runs (110 atoms): 1,981 to 7,551 s each on 16 vCPUs (AMD EPYC).", "single points in r²SCAN+rVV10, in VASP, 10 runs (108 atoms): 245 to 505 s each on 16 vCPUs (AMD EPYC).", "r²SCAN+rVV10 vibrations of the gas in the held film, in VASP, 10 runs (110 atoms): 1,764 to 7,722 s each on 16 vCPUs (AMD EPYC, Intel Xeon)."]}